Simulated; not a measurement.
{"formula": "La2Rh5SnB2", "space_group": "P4/mbm", "property": "Bader charges", "method": {"name": "r²SCAN, with Bader's analysis of the density", "program": "our DFT code", "known_error": "In our tests on over 100 crystals, our DFT code's and VASP's mean charges of an element differed by 0.01 e in the median, and by about 0.3 e at most, in perchlorates, where our DFT code's match a calculation with all the electrons."}, "notes": ["Sites are numbered by element in the order of the structure's list, and are given only where an element's atoms differ by 0.05 e or more.", "A Bader charge is not an oxidation state: in a salt it's usually smaller, and in an alloy it also counts how the atoms share the space.", "Our own script averages the atoms' charges, and gives any maximum of the density on a bond between two like atoms of a non-metal or metalloid to those atoms.", "Electrons between the atoms, as in an electride, count as an atom's unless the density has a maximum there.", "The values leave out spin–orbit coupling."], "structure": {"cell": {"a": 9.805, "c": 3.293}, "sites": [["La", "4g", 0.1773, 0.6773, 0], ["Rh", "2c", 0, 0.5, 0.5], ["Rh", "8j", 0.0702, 0.2303, 0.5], ["Sn", "2a", 0, 0, 0], ["B", "4g", 0.3813, 0.8813, 0]], "relaxed_in": "r²SCAN", "starting_structure": "a calculated one from the Alexandria database"}, "values": {"mean_charges_e": {"La": 1.44, "Rh": -0.54, "Sn": 0.2, "B": -0.2}, "charges_of_unlike_sites_e": {"Rh1": -0.39, "Rh2": -0.58}, "mean_basin_volumes_Å3": {"La": 17.9, "Rh": 17.2, "Sn": 19.8, "B": 8.4}}, "ground_state": {"method": "r²SCAN", "program": "our DFT code", "energy_above_hull_meV_per_atom": 50, "magnetic_order": "none"}, "run_times": {"this_property": ["Our DFT code, r²SCAN single point with Bader charges (20 atoms, 288 k-points): 29 s on 16 vCPUs (Intel Xeon)."]}}